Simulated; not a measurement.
{"formula": "BaAg8Al4", "space_group": "I4/mmm", "property": "relaxed structure and formation energy", "method": {"name": "r²SCAN", "program": "dft", "known_error": "On alloys and other crystals with few anions or none in our tests, it missed measured formation enthalpies by 0.05 eV per atom and volumes by 1.5% on average. Its competing phases and elements may have used any of our builds. Put on one zero, their energies agreed within 0.13 meV per atom in nine of ten, but about one magnetic run in fifty ended in another state."}, "notes": ["A learned potential took the relaxation's first steps, and DFT finished it. No distortion of lower symmetry was looked for, except any that an order of spins or orbitals brings, so the crystal may be unstable against one.", "The hull is built from a list of measured and predicted phases of these elements, in the same method. Most of those were relaxed by a learned potential and then loosely by DFT, which in a few left the potential's cell as it was.", "In our tests the cohesive energies of 22 transition metals missed by 0.4 eV per atom on average, and a compound carries its elements' errors in proportion.", "The states at the Fermi level are averaged over about 0.1 eV.", "A label such as Ag1 counts that element's sites, in the structure's order.", "The formation energy is relative to bcc Ba, fcc Ag and fcc Al.", "Our list of phases has no other structure of this formula, so none was compared."], "values": {"formation_energy_eV_per_atom": -0.142, "energy_above_hull_meV_per_atom": 33, "cohesive_energy_eV_per_atom": 3.17, "band_gap_eV": 0.0, "states_at_fermi_level_per_eV_per_atom": 0.33, "unenhanced_sommerfeld_coefficient_mJ_per_K2_per_mol_of_atoms": 0.77, "density_g_per_cm3": 7.53, "volume_Å3_per_atom": 18.8, "magnetic_order": "none", "dimensions_of_bonding": 3, "is_polar": false, "nearest_neighbours_Å": {"Al–Al": 2.68, "Ag–Al": 2.75, "Ag–Ag": 2.88, "Ba–Ag": 3.33}, "neighbours": {"Ba": "12 Ag (4 at 3.33 and 8 at 3.45 Å) and 8 Al at 3.63 Å", "Ag1": "9 Ag (5 at 2.88 to 2.97 and 4 at 3.37 Å), 4 Al at 2.90 Å and 1 Ba at 3.33 Å", "Ag2": "4 Al at 2.75 Å, 6 Ag (2 at 2.92, 2 at 2.97 and 2 at 3.07 Å) and 2 Ba at 3.45 Å [distorted icosahedron]", "Al": "2 Al at 2.68 Å, 8 Ag (4 at 2.75 and 4 at 2.90 Å) and 2 Ba at 3.63 Å [icosahedron]"}, "lowest_mixture_of_other_formulas": [{"formula": "Ba2Ag5Al5", "space_group": "Amm2", "share_of_atoms": 0.462, "formation_energy_eV_per_atom": -0.306, "structure_is_from": "the Materials Project"}, {"formula": "Ag4Al", "space_group": "P2_13", "share_of_atoms": 0.385, "formation_energy_eV_per_atom": -0.062, "structure_is_by_analogy": true}, {"formula": "Ag3Al", "space_group": "R3", "share_of_atoms": 0.154, "formation_energy_eV_per_atom": -0.064, "structure_is_from": "the Materials Project"}], "energy_above_that_mixture_meV_per_atom": 33}, "structure": {"cell": {"a": 9.541, "c": 5.369}, "sites": [["Ba", "2a", 0, 0, 0], ["Ag", "8i", 0.3489, 0, 0], ["Ag", "8j", 0.2727, 0.5, 0], ["Al", "8f", 0.25, 0.25, 0.25]], "relaxed_in": "r²SCAN", "before_relaxation": {"source": "a calculated one from the Alexandria database", "space_group": "I4/mmm", "cell": {"a": 9.636, "c": 5.401}, "sites": [["Ba", "2a", 0, 0, 0], ["Ag", "8i", 0.3491, 0, 0], ["Ag", "8j", 0.2738, 0.5, 0], ["Al", "8f", 0.25, 0.25, 0.25]]}}, "notes_on_the_results": {"notes": ["The relaxed crystal is itself among the listed phases, one from Alexandria.", "No lower state came from starting with parallel spins."]}, "run_times": {"relaxation_and_ground_state": ["The learned potential PET-MAD, first guess at the structure, which DFT may not use (13 atoms): 11 s on 4 vCPUs (AMD EPYC).", "r²SCAN single point, 5 runs (13 atoms): from 7 s (160 k-points, light settings) to 19 s (45 k-points, spin-polarised) on 4 vCPUs, summing to 65 s.", "r²SCAN relaxation (13 atoms, 160 k-points, 4 steps): 18 s on 4 vCPUs (AMD EPYC 9R45).", "r²SCAN single point with band energies (13 atoms, 160 k-points, bands at 94 k-points): 15 s on 4 vCPUs (AMD EPYC 9R45).", "Together these used 7.3 vCPU-minutes."]}}